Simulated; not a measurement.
{"formula": "MnInGaS4", "space_group": "R3m", "property": "altermagnetism and spin splitting", "method": {"name": "r²SCAN+rVV10", "program": "dft", "known_error": "Its classing of a given order agreed with a second analysis for all 137 antiferromagnets in our tests, so it is as sure as the calculated order and structure."}, "notes": ["These values belong to the calculated collinear order, which may well not be the real one, and another order would have others.", "The remaining notes are on the crystal's structure and ground state.", "A non-collinear magnetic order, of which none was calculated, may be lower.", "r²SCAN+rVV10 can give a metal moments that are too large, or that the real one lacks, and can choose the wrong order."], "caution": "The crystal's structure or ground state is in some doubt; see the notes after the results.", "values": {"is_altermagnet": false, "largest_spin_moment_within_a_sphere_μB": 3.94}, "structure": {"cell": {"a": 3.801, "c": 36.214}, "sites": [["Mn", "3a", 0, 0, 0], ["In", "3a", 0, 0, 0.228], ["Ga", "3a", 0, 0, 0.4564], ["S", "3a", 0, 0, 0.1001], ["S", "3a", 0, 0, 0.3543], ["S", "3a", 0, 0, 0.5191], ["S", "3a", 0, 0, 0.9311]], "relaxed_in": "r²SCAN+rVV10", "starting_structure": "a calculated one from the Open Quantum Materials Database"}, "ground_state": {"method": "r²SCAN+rVV10", "program": "dft", "energy_above_hull_meV_per_atom": 89, "magnetic_order": "antiferromagnetic"}, "notes_on_the_results": {"notes": ["In the calculated order, spins are opposed in 2/3 of the Mn–Mn pairs at 3.80 Å. The real crystal's pattern can be another.", "It isn't an altermagnet, since a translation takes one spin's atoms to the other's, which makes the two spins' bands the same at every k-point. None of the orders that were searched is one.", "The remaining notes are on the crystal's structure and ground state.", "In its magnetic order, a distortion strains the crystal by up to 0.3% and shifts atoms by up to 0.02 Å, which is averaged out in the structure that is given.", "The ground state's bands, in r²SCAN+rVV10, touch or overlap only slightly, and that functional can close a real gap."]}}